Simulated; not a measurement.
{"molecule": "SiH3(NsBu2)", "what": "How (di-sec-butylamino)silane (DSBAS) ionises, takes up an electron and breaks into ions, in the gas", "formula": "C8H21NSi", "ligands": {"NsBu2": "di-sec-butylamido"}, "about": "Each species is calculated as one molecule in vacuum, in its lowest form found. Molecules are chosen to fill series, and some have never been made.", "series": ["The ions of SiH3X, in the gas", "The ions of SiHₙ(NsBu2), in the gas", "Ions by the loss of H from SiH3X, in the gas", "Ions by the loss of H from SiHₙ(NsBu2), in the gas", "Ions by the loss of X from SiH3X, in the gas", "Ions by the loss of NsBu2 from SiHₙ(NsBu2), in the gas"], "method": {"program": "PySCF 2.15.1, with density fitting. Our own code converges most of its orbitals, by direct minimisation, moves the atoms, and does some of its sums in a faster order.", "structures": "Relaxed in ωB97X-D3(BJ) and def2-TZVP (def2-SVP on C and H past 12 atoms), with core potentials beyond Kr, and with diffuse s and p functions for an anion. Differences of its forces gave the harmonic vibrations. Hirshfeld's charges and spins rest on spherical, spin-restricted Hartree–Fock atoms in their ground configurations, with fractional fillings.", "search": "A neutral's shapes, conformers and spins were searched with the learned potential OrbMol-v2, and then with DFT. Each ion was relaxed in its likely spins, first in def2-SVP, from the neutral's structure, from forms that the potential proposed and, with up to 8 atoms, from stretched and bent ones. It's the lowest form that any start reached, even if its bonds changed. Other isomers weren't searched for, and may lie lower.", "energies": "Differences of single points on those structures, with all electrons and scalar relativity (X2C), in x2c-TZVPPall with diffuse s, p and d functions (on H, x2c-TZVPall with a diffuse s). Each electronic state is the lowest found in ωB97X-D3(BJ), and the other methods start from it. Open shells are unrestricted, and so is a singlet where that was found to lower it. The main method is ωB97M-V, whose VV10 term is added after convergence, and B2GP-PLYP is a double hybrid. Each species has the spin that is lowest in ωB97M-V, unless all three other functionals put another lower. PBE0, and r²SCAN more so, tend to spread a hole or an extra electron too widely, which makes such ions too stable. An anion counts only if it holds its electron, in ωB97M-V and at its own structure, since the energy of one that doesn't depends on the basis.", "CCSD(T)": "On BHandHLYP's determinant of the same state, in x2c-QZVPPall with diffuse s to f functions (on H, x2c-TZVPPall with diffuse s and p). The empty orbitals are cut to the natural ones with fillings over about 10⁻⁴, and MP2 adds the rest. The valence is correlated, with the outer core of groups 1 to 12 and the filled d shell of groups 13 and 14. It isn't extrapolated to a complete basis.", "shared_terms": "Every method's value includes the same spin–orbit shift, from two-component X2C with Boettger's screening, in a split-valence basis, with 30% exact and 70% non-collinear Slater exchange, whose spin part is scaled where a transition metal's spin would otherwise change. In tests that scaling itself lowered a state by up to 0.14 eV (2% of an ionisation energy), and which states had it isn't recorded. The shift can also miss much of a degenerate level's lowering, which matters most in small radicals of heavy metals. Adiabatic values and thresholds are for 0 K, with the same unscaled zero-point energies. Vertical ones have none. An affinity is positive where the anion lies below the neutral.", "neutrals_whose_search_was_refined_in_PBE0-D3(BJ)_in_dft": ["SiH3(NsBu2)", "SiH2(NsBu2)", "SiH3", "NsBu2"]}, "checks_against_measurements": ["On 58 measured vertical ionisation energies of main-group molecules (all closed-shell, and mostly halides, hydrides and organics), ωB97M-V is off by a mean of 0.14 eV (1.3%), which passes the limit of 3% that was set beforehand, as do its trends. It had no case like this one, so this counts as unchecked.", "On 34 measured adiabatic ionisation energies of main-group molecules (mostly small hydrides, halides and alkyls, and none of Ga, In, Sn or Zn), ωB97M-V is off by a mean of 0.16 eV (1.6%), which passes the limit of 3% that was set beforehand, as do its trends. It had no case like this one, so this counts as unchecked.", "On 16 measured thresholds of dissociative ionisation (of halomethanes, three hydrides and three carbonyls), ωB97M-V is off by a mean of 0.25 eV (2.1%), which passes the limit of 3% that was set beforehand, as do its trends. It had no case like this one, so this counts as unchecked.", "Vertical affinities and the other thresholds have no check of their own."], "check_of_the_search": "120 of these molecules, of up to 25 atoms, were drawn at random and calculated again from other starts, with twice the search. Of 63 main-group ones, 59 kept their ionisation energies and adiabatic affinity within 0.05 eV (about 0.5% of an ionisation energy), and in 1 a value changed by over 0.2 eV or only one search found the ion. Of 57 with a transition metal, 54 kept their ionisation energies and adiabatic affinity within 0.05 eV (about 0.5% of an ionisation energy), and in none a value changed by over 0.2 eV or only one search found the ion.", "check_in_a_second_code": "Psi4 1.11 repeated ωB97M-V's single points for 56 small molecules drawn at random, from its own first guess and with no search for the electronic state. Of 99 adiabatic ionisation energies and affinities, 88 agree within 0.02 eV (about 0.2% of an ionisation energy, or 1% of an affinity), and 9 differ by over 0.1 eV. In 8 of those Psi4's total energies are the higher, as they would be if it stopped in a higher state. The median difference is 0.3 meV. ", "ionisation": {"vertical_ionisation_energy": {"eV": {"ωB97M-V": 7.98, "PBE0-D3(BJ)": 7.76, "r²SCAN-D4": 7.64, "B2GP-PLYP-D3(BJ)": 7.94, "CCSD(T)": 8.04}, "agreement": "They agree on its sign, and span 0.40 eV (5% of ωB97M-V's).", "of_which_eV": {"spin–orbit": 0.0}}, "adiabatic_ionisation_energy": {"eV": {"ωB97M-V": 7.59, "PBE0-D3(BJ)": 7.4, "r²SCAN-D4": 7.3, "B2GP-PLYP-D3(BJ)": 7.55}, "agreement": "They agree on its sign, and span 0.29 eV (4% of ωB97M-V's).", "no_value": {"CCSD(T)": "Its run crashed, or ran out of time or memory."}, "of_which_eV": {"zero-point": 0.0, "spin–orbit": 0.0}}, "the_ion's_relaxation_from_the_neutral's_structure_in_ωB97M-V_eV": -0.39, "the_orbital_that_is_emptied_in_ωB97M-V": {"percent_on": {"N 2p": 68, "C 2p": 16, "H 1s": 10}, "rms_radius_Å": 1.7, "without_that_electron_it_is_a": "doublet"}}, "attachment": {"notes": ["At the neutral's structure, SiH3(NsBu2)⁻ isn't bound in these calculations, so no vertical affinity is given.", "No form of SiH3(NsBu2)⁻ was found that holds its electron and lies less than 1 eV above SiH3(NsBu2), in ωB97X-D3(BJ) and without zero-point energy."]}, "breaking": {"a_threshold_is": "The least energy that an electron has to bring, for two parts at rest in their lowest forms. An ion can appear later than that, since no barrier or rate of breaking is calculated, and attachment happens only at the molecule's resonances, which aren't calculated either. A negative threshold means that the step gives out energy. To break a bond into neutrals or an ion pair, an electron usually has to excite the molecule first, which can take several eV more than the energy given. Only the breaks that are listed were calculated, and another, such as one within a ligand or the loss of H2 or HX, may need less.", "breaks": [{"parts": [{"species": "SiH2(NsBu2)", "name": "(di-sec-butylamido)dihydridosilicon", "spins": {"SiH2(NsBu2)": "doublet", "SiH2(NsBu2)⁺": "singlet", "SiH2(NsBu2)⁻": "singlet"}, "in_ωB97M-V_eV": {"adiabatic ionisation energy": 5.85, "adiabatic electron affinity": 1.25}}, {"species": "H", "name": "hydrogen atom", "spins": {"H": "doublet", "H⁺": "singlet", "H⁻": "singlet"}, "in_ωB97M-V_eV": {"adiabatic ionisation energy": 13.45, "adiabatic electron affinity": 0.76}}], "thresholds": [{"bond dissociation energy at 0 K": "SiH3(NsBu2) → SiH2(NsBu2) + H", "eV": {"ωB97M-V": 3.8, "PBE0-D3(BJ)": 3.55, "r²SCAN-D4": 3.56, "B2GP-PLYP-D3(BJ)": 3.68}, "agreement": "They agree on its sign, and span 0.25 eV (7% of ωB97M-V's).", "no_value": {"CCSD(T)": "Its run crashed, or ran out of time or memory."}, "of_which_eV": {"zero-point": -0.26, "spin–orbit": 0.0}}, {"dissociative ionisation": "e⁻ + SiH3(NsBu2) → SiH2(NsBu2)⁺ + H + 2 e⁻", "eV": {"ωB97M-V": 9.65, "PBE0-D3(BJ)": 9.55, "r²SCAN-D4": 9.6, "B2GP-PLYP-D3(BJ)": 9.54, "CCSD(T)": 9.7}, "agreement": "They agree on its sign, and span 0.16 eV (2% of ωB97M-V's).", "of_which_eV": {"zero-point": -0.2, "spin–orbit": 0.0}, "dissociation_energy_of_SiH3(NsBu2)⁺_into_these_in_ωB97M-V_eV": 2.05}, {"dissociative ionisation": "e⁻ + SiH3(NsBu2) → SiH2(NsBu2) + H⁺ + 2 e⁻", "eV": {"ωB97M-V": 17.25, "PBE0-D3(BJ)": 17.19, "r²SCAN-D4": 17.16, "B2GP-PLYP-D3(BJ)": 17.26}, "agreement": "They agree on its sign, and span 0.10 eV (1% of ωB97M-V's).", "no_value": {"CCSD(T)": "Its run crashed, or ran out of time or memory."}, "of_which_eV": {"zero-point": -0.26, "spin–orbit": 0.0}, "dissociation_energy_of_SiH3(NsBu2)⁺_into_these_in_ωB97M-V_eV": 9.66}, {"dissociative attachment": "e⁻ + SiH3(NsBu2) → SiH2(NsBu2)⁻ + H", "eV": {"ωB97M-V": 2.55, "PBE0-D3(BJ)": 2.48, "r²SCAN-D4": 2.52, "B2GP-PLYP-D3(BJ)": 2.64, "CCSD(T)": 2.58}, "agreement": "They agree on its sign, and span 0.16 eV (6% of ωB97M-V's).", "of_which_eV": {"zero-point": -0.34, "spin–orbit": 0.0}}, {"dissociative attachment": "e⁻ + SiH3(NsBu2) → SiH2(NsBu2) + H⁻", "eV": {"ωB97M-V": 3.03, "PBE0-D3(BJ)": 2.97, "r²SCAN-D4": 2.88, "B2GP-PLYP-D3(BJ)": 3.17}, "agreement": "They agree on its sign, and span 0.29 eV (10% of ωB97M-V's).", "no_value": {"CCSD(T)": "Its run crashed, or ran out of time or memory."}, "of_which_eV": {"zero-point": -0.26, "spin–orbit": 0.0}}, {"ion pair": "e⁻ + SiH3(NsBu2) → SiH2(NsBu2)⁺ + H⁻ + e⁻", "eV": {"ωB97M-V": 8.88, "PBE0-D3(BJ)": 8.97, "r²SCAN-D4": 8.92, "B2GP-PLYP-D3(BJ)": 9.03, "CCSD(T)": 8.98}, "agreement": "They agree on its sign, and span 0.15 eV (2% of ωB97M-V's).", "of_which_eV": {"zero-point": -0.2, "spin–orbit": 0.0}}]}, {"parts": [{"species": "SiH3", "name": "silyl radical", "spins": {"SiH3": "doublet", "SiH3⁺": "singlet", "SiH3⁻": "singlet"}, "in_ωB97M-V_eV": {"adiabatic ionisation energy": 7.97, "adiabatic electron affinity": 1.45}}, {"species": "NsBu2", "name": "di-sec-butylaminyl radical", "spins": {"NsBu2": "doublet", "NsBu2⁺": "singlet", "NsBu2⁻": "singlet"}, "in_ωB97M-V_eV": {"adiabatic ionisation energy, to NsBu2⁺ (rearranged)": 4.5, "adiabatic electron affinity": 0.82}, "notes": ["NsBu2⁺ has 1 stretched or broken C–H bond (1.97 Å) and 1 new N–H contact at a bonding distance (1.02 Å).", "In the search's def2-SVP, the lowest form with the neutral's bonds is a singlet 3.7 eV higher, which may not be a minimum."]}], "thresholds": [{"bond dissociation energy at 0 K": "SiH3(NsBu2) → SiH3 + NsBu2", "eV": {"ωB97M-V": 3.75, "PBE0-D3(BJ)": 3.51, "r²SCAN-D4": 3.31, "B2GP-PLYP-D3(BJ)": 3.69, "CCSD(T)": 3.71}, "agreement": "They agree on its sign, and span 0.44 eV (12% of ωB97M-V's).", "of_which_eV": {"zero-point": -0.21, "spin–orbit": 0.0}}, {"dissociative ionisation": "e⁻ + SiH3(NsBu2) → SiH3⁺ + NsBu2 + 2 e⁻", "eV": {"ωB97M-V": 11.72, "PBE0-D3(BJ)": 11.73, "r²SCAN-D4": 11.66, "B2GP-PLYP-D3(BJ)": 11.71, "CCSD(T)": 11.81}, "agreement": "They agree on its sign, and span 0.15 eV (1% of ωB97M-V's).", "of_which_eV": {"zero-point": -0.18, "spin–orbit": 0.0}, "dissociation_energy_of_SiH3(NsBu2)⁺_into_these_in_ωB97M-V_eV": 4.13}, {"dissociative ionisation": "e⁻ + SiH3(NsBu2) → SiH3 + NsBu2⁺ (rearranged) + 2 e⁻", "eV": {"ωB97M-V": 8.25, "PBE0-D3(BJ)": 8.04, "r²SCAN-D4": 7.96, "B2GP-PLYP-D3(BJ)": 8.18, "CCSD(T)": 8.3}, "agreement": "They agree on its sign, and span 0.34 eV (4% of ωB97M-V's).", "of_which_eV": {"zero-point": -0.12, "spin–orbit": 0.0}, "dissociation_energy_of_SiH3(NsBu2)⁺_into_these_in_ωB97M-V_eV": 0.66}, {"dissociative attachment": "e⁻ + SiH3(NsBu2) → SiH3⁻ + NsBu2", "eV": {"ωB97M-V": 2.3, "PBE0-D3(BJ)": 2.19, "r²SCAN-D4": 2.04, "B2GP-PLYP-D3(BJ)": 2.45, "CCSD(T)": 2.34}, "agreement": "They agree on its sign, and span 0.41 eV (18% of ωB97M-V's).", "of_which_eV": {"zero-point": -0.26, "spin–orbit": 0.0}}, {"dissociative attachment": "e⁻ + SiH3(NsBu2) → SiH3 + NsBu2⁻", "eV": {"ωB97M-V": 2.93, "PBE0-D3(BJ)": 2.79, "r²SCAN-D4": 2.57, "B2GP-PLYP-D3(BJ)": 2.88, "CCSD(T)": 2.82}, "agreement": "They agree on its sign, and span 0.36 eV (12% of ωB97M-V's).", "of_which_eV": {"zero-point": -0.33, "spin–orbit": 0.0}}, {"ion pair": "e⁻ + SiH3(NsBu2) → SiH3⁻ + NsBu2⁺ (rearranged) + e⁻", "eV": {"ωB97M-V": 6.8, "PBE0-D3(BJ)": 6.72, "r²SCAN-D4": 6.69, "B2GP-PLYP-D3(BJ)": 6.94, "CCSD(T)": 6.93}, "agreement": "They agree on its sign, and span 0.25 eV (4% of ωB97M-V's).", "of_which_eV": {"zero-point": -0.17, "spin–orbit": 0.0}}]}], "notes": ["In ωB97M-V the lowest dissociative ionisation here is e⁻ + SiH3(NsBu2) → SiH3 + NsBu2⁺ (rearranged) + 2 e⁻, at 8.25 eV. It's the lowest in the other methods too.", "Of the thresholds given, the lowest whose ion keeps its own bonds is e⁻ + SiH3(NsBu2) → SiH2(NsBu2)⁺ + H + 2 e⁻, at 9.65 eV.", "In ωB97M-V the lowest dissociative attachment here is e⁻ + SiH3(NsBu2) → SiH3⁻ + NsBu2, at 2.30 eV. It's the lowest in the other methods too."]}, "structures": [{"species": "SiH3(NsBu2)", "spin": "singlet", "in_ωB97X-D3(BJ)": {"parts": [{"part": "Si", "count": 1, "Hirshfeld_charge_e": 0.32}, {"part": "H", "count": 3, "distances_Å": {"Si–H": 1.487}, "Hirshfeld_charge_e": -0.08}, {"part": "NsBu2", "count": 1, "distances_Å": {"Si–N": 1.716}, "Hirshfeld_charge_e": -0.05}], "angles_degrees": {"H–Si–H": [107, 110], "H–Si–N": [108, 110, 115]}, "zero_point_energy_eV": 7.611, "atoms_Å": "Si 0.000 0.000 0.000; H -1.026 0.872 -0.632; H 0.307 0.496 1.367; H 1.251 0.150 -0.807; C -0.538 -3.318 3.531; C -0.833 -2.276 2.453; C -0.172 -2.562 1.095; C 1.357 -2.624 1.179; N -0.619 -1.598 0.080; C -1.317 -2.127 -1.099; C -0.463 -3.118 -1.899; C -2.693 -2.709 -0.742; C -3.663 -1.666 -0.195; H -0.790 -4.334 3.183; H -1.129 -3.122 4.439; H 0.523 -3.321 3.826; H -0.520 -1.276 2.799; H -1.920 -2.215 2.285; H -0.523 -3.557 0.775; H 1.770 -1.672 1.553; H 1.788 -2.814 0.184; H 1.696 -3.422 1.856; H -1.504 -1.259 -1.757; H 0.505 -2.668 -2.166; H -0.266 -4.039 -1.326; H -0.976 -3.412 -2.828; H -3.119 -3.178 -1.645; H -2.562 -3.528 -0.012; H -3.869 -0.887 -0.947; H -3.246 -1.166 0.692; H -4.626 -2.121 0.088"}}, {"species": "SiH3(NsBu2)⁺", "spin": "doublet", "⟨S²⟩_in_ωB97M-V": 0.75, "starts_relaxed": {"by the learned potential": 36, "by DFT": 3}, "in_ωB97X-D3(BJ)": {"parts": [{"part": "Si", "count": 1, "Hirshfeld_charge_e": 0.43, "Hirshfeld_spin": 0.04}, {"part": "H", "count": 3, "distances_Å": {"Si–H": 1.469}, "Hirshfeld_charge_e": -0.04, "Hirshfeld_spin": 0.0}, {"part": "NsBu2", "count": 1, "distances_Å": {"Si–N": 1.829}, "Hirshfeld_charge_e": 0.68, "Hirshfeld_spin": 0.92}], "angles_degrees": {"H–Si–H": [113, 114], "H–Si–N": [105, 107]}, "zero_point_energy_eV": 7.611, "atoms_Å": "Si 0.000 0.000 0.000; H -0.775 0.457 -1.161; H -0.085 0.916 1.152; H 1.381 -0.381 -0.350; C -1.226 -2.333 4.269; C -1.437 -1.672 2.908; C -0.395 -2.144 1.851; C 1.046 -1.828 2.233; N -0.785 -1.547 0.581; C -1.817 -2.226 -0.201; C -3.028 -1.317 -0.439; C -1.183 -2.723 -1.519; C -0.022 -3.693 -1.322; H -1.223 -3.431 4.188; H -2.045 -2.048 4.945; H -0.285 -2.017 4.742; H -1.375 -0.575 2.995; H -2.445 -1.910 2.534; H -0.521 -3.233 1.728; H 1.191 -0.763 2.472; H 1.746 -2.122 1.438; H 1.310 -2.403 3.131; H -2.129 -3.102 0.389; H -3.415 -0.904 0.504; H -2.799 -0.490 -1.125; H -3.824 -1.922 -0.897; H -1.997 -3.206 -2.083; H -0.873 -1.852 -2.123; H -0.326 -4.569 -0.726; H 0.837 -3.219 -0.819; H 0.337 -4.064 -2.293"}}], "run_times": ["ωB97X-D3(BJ) relaxations of a neutral species, with its vibrations, and its single points in four functionals and with spin–orbit coupling, and its ions at that structure, its Hartree–Fock orbitals and its dipole in small fields, in PySCF, 2 runs (30 to 31 atoms): 1,172 to 3,489 s each on 16 vCPUs (AMD EPYC).", "CCSD(T) in a quadruple-zeta basis, in PySCF, 9 runs (27 to 31 atoms): 1,697 to 21,452 s each on 60 vCPUs (Intel Xeon).", "CCSD(T) in a quadruple-zeta basis, in PySCF, with no result as it ran out of memory, 4 runs: 342 to 400 s each on 60 vCPUs (AMD EPYC, Intel Xeon).", "search over the ions' shapes, conformers and spins, with the learned potential OrbMol-v2, 4 runs (4 to 31 atoms): 14 to 741 s each on 4 vCPUs (AMD EPYC).", "ωB97X-D3(BJ) relaxations of a cation, with its vibrations, and its single points in four functionals and with spin–orbit coupling, in PySCF, 2 runs (30 to 31 atoms): 854 to 1,786 s each on 16 vCPUs (AMD EPYC).", "CCSD(T) in a quadruple-zeta basis, in PySCF, with no result as it passed its time limit, 2 runs: 21,604 s each on 60 vCPUs (AMD EPYC, Intel Xeon).", "ωB97X-D3(BJ) relaxations of an anion, in PySCF (31 atoms): 1,090 s on 16 vCPUs (AMD EPYC).", "ωB97X-D3(BJ) relaxations of an anion, with its vibrations, and its single points in four functionals and with spin–orbit coupling, in PySCF (30 atoms): 1,021 s on 16 vCPUs (AMD EPYC).", "ωB97X-D3(BJ) relaxations of a neutral species, with its vibrations, and its single points in four functionals and with spin–orbit coupling, and its ions at that structure, its Hartree–Fock orbitals and its dipole in small fields, in PySCF, 2 runs (1 to 4 atoms): 6 to 38 s each on 4 vCPUs (AMD EPYC, Intel Xeon).", "CCSD(T) in a quadruple-zeta basis, in PySCF, 6 runs (1 to 4 atoms): 4 to 25 s each on 4 vCPUs (AMD EPYC).", "ωB97X-D3(BJ) relaxations of a cation, with its vibrations, and its single points in four functionals and with spin–orbit coupling, in PySCF, 2 runs (1 to 4 atoms): 4 to 35 s each on 4 vCPUs (AMD EPYC).", "ωB97X-D3(BJ) relaxations of an anion, with its vibrations, and its single points in four functionals and with spin–orbit coupling, in PySCF, 2 runs (1 to 4 atoms): 4 to 55 s each on 4 vCPUs (AMD EPYC).", "ωB97X-D3(BJ) relaxations of a neutral species, with its vibrations, and its single points in four functionals and with spin–orbit coupling, and its ions at that structure, its Hartree–Fock orbitals and its dipole in small fields, in PySCF (27 atoms): 2,143 s on 8 vCPUs (AMD EPYC).", "CCSD(T) in a quadruple-zeta basis, in PySCF, with no result as it ran out of memory, 2 runs: 2,827 to 4,580 s each on 32 vCPUs (AMD EPYC).", "CCSD(T) in a quadruple-zeta basis, in PySCF, 4 runs (27 atoms): 1,741 to 12,861 s each on 32 vCPUs (AMD EPYC).", "ωB97X-D3(BJ) relaxations of a cation, with its vibrations, and its single points in four functionals and with spin–orbit coupling, in PySCF (27 atoms): 1,957 s on 8 vCPUs (AMD EPYC).", "ωB97X-D3(BJ) relaxations of an anion, with its vibrations, and its single points in four functionals and with spin–orbit coupling, in PySCF (27 atoms): 1,641 s on 8 vCPUs (AMD EPYC)."]}